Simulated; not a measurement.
{"step": "SiClI* → SiI* + Cl*", "face": "ScSi(010)", "about": "Part of a network of reactions for the thermal atomic layer deposition of ScSi on itself. The slab was cut from the crystal at rev-vdW-DF2's lattice (a = 3.975, b = 9.870, c = 3.658 Å), and is 7.6 Å thick, with its lowest 50% of atoms held and Sc and Si outermost. In rev-vdW-DF2 it had the lowest surface energy of 26 endings of 9 low-index faces that aren't polar, each in its smallest cell, at chemical potentials midway between those of the film's equilibria with its two neighbouring solids. In rev-vdW-DF2's tests of this slab with Cl, CO and an adatom, a finer k-mesh than the energies' moved an energy of adsorption by up to 0.01 eV (0.6%), a wider cell (where the site was the same) by 0.007 eV (0.3%), and more held layers by 0.02 eV (1.1%), where the percentages are of those energies' mean size. Its low work function can bring the program's warning of density in the vacuum, but 7.5 Å more vacuum moved the energies of HN(CH₃)₂, CH₃ and Br by at most 0.001 eV (0.1% of their binding).", "method": "Plane-wave PAW DFT in our DFT code. rev-vdW-DF2 made the structures and vibrations, from starts that learned potentials proposed, and r²SCAN+rVV10, optB88-vdW and RPBE are single points on those structures. optB88-vdW is close kin to rev-vdW-DF2, so their agreement shows little, and RPBE has no dispersion, so it binds large fragments too weakly. A star marks what is adsorbed. Each fragment is alone in its cell on a clean face, where a film that grows is crowded and rough. Energies are electronic, with no zero-point energy unless they say so. The slab is Sc32Si32, with its lowest 32 atoms held, in a cell of 1.16 nm² by 25 Å, with a dipole correction. Its k-mesh is 2×2 shifted for structures and 3×3 for energies, which are extrapolated from a Gaussian smearing of 0.2 eV. Each energy had a search for lower electronic states. rev-vdW-DF2's also tested for a magnet, and the other methods have spin only where it found one. Wavenumbers are with the slab held still, so by the reduced mass the stretch of a bond to one of its atoms is too low, by up to about half where that atom is much the lighter. Reactants and products are each at their lowest found, and apart, from runs that aren't among those timed here. Atoms count as bonded within 1.22 times the sum of their covalent radii plus 0.1 Å, and hollows of different stacking aren't told apart.", "search": "The learned potential PET-MAD began 18 scans and 40 guesses with the bonds half made, and refined the lowest, which it also tried at 24 other places. Another learned potential climbed from 32 copies of the lowest tops. DFT tried 2 of the lowest paths, and a lower one may exist. Moves between sites and conformers are taken to be faster than the step. One calculator jumped between all these structures, which is the likely cause of any warning on its trajectory's energy.", "known_errors": ["Against 15 barriers of small molecules on Ru, Rh, Ir and NiAl, derived from measurements (three are those of functionals that match molecular beams, one of them RPBE), the mean absolute error was 0.41 eV (46% of the mean size) in rev-vdW-DF2, 0.50 (55%) in r²SCAN+rVV10, 0.35 (39%) in optB88-vdW and 0.16 (18%) in RPBE. On average rev-vdW-DF2 put the 7 from the gas 0.56 eV (77%) too low, the 5 splittings on the surface 0.29 eV (31%) too low and the 3 recombinations 0.28 eV (22%) too high. In rev-vdW-DF2, 29 differences between them of over 0.2 eV (0.87 on average) were 58% off, and 86% had the right sign. So rev-vdW-DF2 missed our pass mark (0.2 eV and 25%, with differences under 50% off and 85% right in sign). RPBE met it. Trends between faces are barely tested. No measured case had a halogen, a precursor or a large ligand, or was on Mo or a silicide.", "A random 162 steps were searched again on PET-MAD alone, about three times as hard and from another seed. In rev-vdW-DF2 its top was over 0.1 eV lower (about 14% of a typical barrier) in 24, and that much higher in 11. Only 10 of the lower ones were converged saddles that lead to the products, and those were at most 0.5 eV lower.", "As a test of the program alone, VASP made r²SCAN+rVV10 single points on the same structures for 1099 steps of smaller fragments without spin. Its barriers differed from our DFT code's by a mean 0.004 eV (0.6% of their mean size), and by at most 0.03."], "outcome": "The top is a saddle that was converged on DFT's forces, with a negative curvature along its mode. DFT relaxations from its two sides gave the structures before and after it. Those could stop at 0.05 eV/Å, so either may be a shelf and no true minimum. The saddle's mode hardly changes the reacting Cl–Si distance, so it's mainly another motion, such as a turn, a slide or an approach to the slab.", "top_above_the_reactants_eV": {"rev-vdW-DF2": 0.02, "r²SCAN+rVV10": 0.02, "optB88-vdW": 0.02, "RPBE": 0.04, "range": "0.02 eV, of values near zero (0.00 eV without RPBE)"}, "reaction_energy_eV": {"rev-vdW-DF2": -1.66, "r²SCAN+rVV10": -1.77, "optB88-vdW": -1.7, "RPBE": -1.52, "range": "0.25 eV, 15% of their mean size (0.11 eV without RPBE)", "signs": "agree"}, "rates": {"about": "By transition-state theory, at kT/h over the highest in free energy of the top and the two sides, with no tunnelling, diffusion or count of equivalent paths. Where two fragments meet, a constant is per site, and is to be multiplied by both coverages. The adsorbate's atoms vibrate harmonically on a rigid slab, with imaginary modes and those under 50 cm⁻¹ raised to that, which understates the entropy of what is loosely bound.", "°C": [200, 300, 400], "forward": {"rev-vdW-DF2_zero_point_change_to_the_top_eV": 0.0, "rev-vdW-DF2_prefactor_over_the_top_at_300_°C_per_s": "1.4e+12", "log10_rate_constant_per_s": {"rev-vdW-DF2": [12.0, 12.0, 12.1], "r²SCAN+rVV10": [12.0, 12.0, 12.0], "optB88-vdW": [12.0, 12.0, 12.0], "RPBE": [11.8, 11.9, 11.9], "range": [0.2, 0.1, 0.2], "range_without_RPBE": [0.0, 0.0, 0.1]}}, "backward": {"rev-vdW-DF2_zero_point_change_to_the_top_eV": -0.01, "rev-vdW-DF2_prefactor_over_the_top_at_300_°C_per_s": "3.6e+12", "log10_rate_constant_per_s": {"rev-vdW-DF2": [-5.2, -2.1, 0.1], "r²SCAN+rVV10": [-6.5, -3.2, -0.8], "optB88-vdW": [-5.7, -2.5, -0.3], "RPBE": [-4.0, -1.1, 1.0], "range": [2.5, 2.1, 1.8], "range_without_RPBE": [1.3, 1.1, 0.9]}}}, "in_rev-vdW-DF2": {"apart": {"SiClI*": "Si to 2 Sc and 1 Si; I to 2 Sc", "Cl*": "Cl to 2 Sc", "SiI*": "Si to 2 Sc and 1 Si; I to 2 Sc"}, "along_the_path": {"before": {"eV_against_the_top_on_the_structures_mesh": -0.01, "parting_Cl1–Si2_Å": 2.19, "bonded": "Si to 2 Sc and 1 Si; I to 2 Sc"}, "top": {"eV_against_the_top_on_the_structures_mesh": 0.0, "parting_Cl1–Si2_Å": 2.2, "bonded": "Si to 2 Sc and 1 Si; I to 2 Sc"}, "after": {"eV_against_the_top_on_the_structures_mesh": -1.53, "parting_Cl1–Si2_Å": 4.15, "bonded": "Cl to 2 Sc; Si to 2 Sc and 1 Si; I to 2 Sc"}}, "at_the_top": {"bonds_to_the_slab_Å": {"Si2–Si(s)": [2.56], "Si2–Sc(s)": [2.71, 2.74], "I3–Sc(s)": [3.0, 3.05]}, "own_bonds_Å": {"Cl1–Si2": 2.2, "Si2–I3": 2.84}, "bader_charge_e": -1.19, "bader_charges_e": {"Cl1": -0.74, "Si2": 0.13, "I3": -0.57}, "work_function_eV": {"clean": 2.93, "with_it": 4.13}, "d_band_centre_of_the_bonded_atoms_when_clean_eV": 1.38, "largest_move_of_a_slab_atom_Å": 0.17, "wavenumbers_cm-1": "34i 40 53 81 96 119 168 196 379", "structure_Å": "Cl1 0.00 0.00 3.77; Si2 0.04 1.00 1.81; I3 -1.99 2.83 2.58; Si(s) -0.60 1.62 -0.59; Sc(s) -0.40 -1.06 0.06; Sc(s) 2.05 1.62 0.10; Sc(s) -0.84 4.21 0.12; Sc(s) -3.23 1.63 0.13"}}, "run_times": ["a search for a fragment's poses with the learned potential PET-MAD (67 atoms): 551 s on 16 vCPUs (Intel Xeon).", "a search for a step's saddles with the learned potential PET-MAD (67 atoms): 903 s on 16 vCPUs (AMD EPYC).", "rev-vdW-DF2 search for a saddle and its ends in our DFT code, with the learned potential PET-MAD choosing the steps, 2 runs (67 atoms): 754 to 1,699 s each on 16 vCPUs (AMD EPYC, Intel Xeon).", "rev-vdW-DF2 relaxation of a slab in our DFT code (64 atoms): 66 s on 16 vCPUs (Intel Xeon).", "rev-vdW-DF2 single point on a slab in our DFT code, with a search for lower electronic states, 3 runs (64 to 67 atoms): 26 to 242 s each on 16 vCPUs (AMD EPYC, Intel Xeon).", "r²SCAN+rVV10 single point on a slab in our DFT code, with a search for lower electronic states, 2 runs (64 to 67 atoms): 99 to 127 s each on 16 vCPUs (AMD EPYC).", "optB88-vdW single point on a slab in our DFT code, with a search for lower electronic states, 2 runs (64 to 67 atoms): 34 to 55 s each on 16 vCPUs (AMD EPYC, Intel Xeon).", "RPBE single point on a slab in our DFT code, with a search for lower electronic states, 2 runs (64 to 67 atoms): 48 to 78 s each on 16 vCPUs (Intel Xeon).", "searches for saddles and their ends with a learned potential, and not DFT (67 atoms): 26 s on one shared H100.", "rev-vdW-DF2 force constants of an adsorbate by finite differences in our DFT code (67 atoms): 239 s on 16 vCPUs (AMD EPYC)."]}